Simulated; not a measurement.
{"formula": "Nb3O2Cl5", "space_group": "Pnnm", "property": "orbital make-up of the electronic states", "method": {"name": "r²SCAN, with Löwdin's projections of the states", "program": "our DFT code", "known_error": "In our tests on 61 crystals, our DFT code and VASP agreed within 0.05 eV on a centre and 1 point on a share nine times in ten, but another choice of orbitals often changes a share by 10 to 60% of itself, and typically moves a centre by 0.1 eV, or by 0.3 for an early metal's d and 0.7 for a metal's p."}, "notes": ["Our DFT code projects the states on free atoms' orbitals, made orthogonal by Löwdin's method, and our own script averages over energy, so counts and shares are approximate.", "A shell's centre is the mean energy of the middle 80% of its filled states, over all its element's atoms, and its marks are the means around their 10% and 90% points. Its count includes its share of the bonds, so a formally empty shell has one too.", "What a shell has below the lowest energy that is counted, as in the 2s bands of N, O and F, is left out, so its count can be short.", "Energies are from the valence-band top, and states are counted down to −12 eV. A shell may have gaps between its marks, so its centre is a mean and needn't be a level. Weight in a distant band can pull a mark far out, and the centre too.", "The shares of the highest filled and the lowest empty state are means over any states that are degenerate with them. Those within 0.3 eV can differ, since a flatter band nearby can outweigh that state.", "The rest of the states lies in shells that aren't named, such as most elements' outer s, or in no orbital, as between the atoms. Most metals' empty p shells aren't projected on, so their neighbours' counts and shares take in part of that weight."], "structure": {"cell": {"a": 8.091, "b": 14.679, "c": 6.728}, "sites": [["Nb", "4g", 0.027, 0.136, 0], ["Nb", "8h", 0.2388, 0.2399, 0.2104], ["O", "8h", 0.0098, 0.7738, 0.2204], ["Cl", "4e", 0, 0, 0.2385], ["Cl", "4g", 0.2094, 0.3725, 0], ["Cl", "4g", 0.2277, 0.6305, 0], ["Cl", "4g", 0.2946, 0.8578, 0], ["Cl", "4g", 0.3273, 0.1123, 0]], "relaxed_in": "r²SCAN", "starting_structure": "a measured one from the Crystallography Open Database"}, "values": {"filled_shells": {"Nb 4d": {"electrons_per_atom": 3.4, "centre_eV": -2.98, "lower_mark_eV": -6.4, "upper_mark_eV": -0.2}, "O 2p": {"electrons_per_atom": 4.8, "centre_eV": -4.95, "lower_mark_eV": -6.6, "upper_mark_eV": -3.2}, "Cl 3p": {"electrons_per_atom": 5.3, "centre_eV": -4.45, "lower_mark_eV": -6.2, "upper_mark_eV": -2.8}}, "shares_within_0.3_eV_of_the_valence_band_top_percent": {"Nb 4d": 82, "Cl 3p": 11, "O 2p": 5, "the rest": 3}, "shares_within_0.3_eV_of_the_conduction_band_bottom_percent": {"Nb 4d": 76, "Cl 3p": 14, "O 2p": 7, "the rest": 3}, "shares_of_the_highest_filled_state_percent": {"Nb 4d": 82, "Cl 3p": 9, "O 2p": 7, "the rest": 2}, "shares_of_the_lowest_empty_state_percent": {"Nb 4d": 74, "Cl 3p": 19, "O 2p": 5, "the rest": 3}}, "ground_state": {"method": "r²SCAN", "program": "our DFT code", "energy_above_hull_meV_per_atom": 0, "magnetic_order": "none"}, "notes_on_the_results": {"notes": ["The remaining notes are on the crystal's structure and ground state.", "At its size, the gap in r²SCAN is typically 20 to 40% too narrow, by our tests, and can be under half the real one."]}, "run_times": {"this_property": ["Our DFT code, r²SCAN single point with density of states (40 atoms, 36 k-points, 252-point k-mesh for the density of states): 1.8 min on 16 vCPUs (AMD EPYC)."]}}